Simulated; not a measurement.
{"formula": "Y2HfZrAs4", "space_group": "P2/m", "property": "plasma frequency and Fermi velocity", "method": {"name": "r²SCAN", "program": "The DFT code and BoltzTraP2 26.3.1", "known_error": "In our tests on 28 metals, its plasma frequencies missed the measured ones by 13% in the median and were mostly too high, most of all in the magnets Fe and FeSn, at 1.7 and 2.6 times the measured."}, "notes": ["BoltzTraP2 interpolated the bands from 2358 irreducible k-points. The sums over the Fermi surface are at 300 K, without spin–orbit coupling. The plasma frequency is Drude's, unscreened. All electrons are taken to have one mean free path λ, which isn't calculated. Correlations that make electrons heavier are left out."], "structure": {"cell": {"a": 6.845, "b": 3.951, "c": 6.907, "beta": 109.25}, "sites": [["Y", "1a", 0, 0, 0], ["Y", "1e", 0.5, 0.5, 0], ["Hf", "1f", 0, 0.5, 0.5], ["Zr", "1g", 0.5, 0, 0.5], ["As", "2m", 0.2424, 0, 0.7334], ["As", "2n", 0.2529, 0.5, 0.265]], "relaxed_in": "r²SCAN", "starting_structure": "a calculated one from the Alexandria database"}, "values": {"plasma_frequency_eV": 4.58, "rms_fermi_velocity_1e5_m_per_s": 6.53, "resistivity_times_mean_free_path_1e-16_ohm_m2": 16.3, "lowest_plasma_frequency_eV": 4.38, "highest_plasma_frequency_eV": 4.73, "resistivity_times_mean_free_path_along_best_axis_1e-16_ohm_m2": 15.4, "resistivity_times_mean_free_path_along_worst_axis_1e-16_ohm_m2": 17.6}, "ground_state": {"method": "r²SCAN", "program": "dft", "energy_above_hull_meV_per_atom": 22, "magnetic_order": "none"}, "notes_on_the_results": {"notes": ["The plasma frequency is 4.73 eV at 2° from a, 4.62 along b and 4.38 at 2° from the normal to the ab plane, with a root mean square of 4.58. On their own k-mesh, these sums have 0.41 states per eV and atom at the Fermi level.", "The resistivity times λ is 15.4 × 10⁻¹⁶ Ω m² at 3° from a, 16.0 along b and 17.6 at 3° from the normal to the ab plane, with a harmonic mean of 16.3."]}, "run_times": {"this_property": ["r²SCAN single point with band energies, 8 runs (8 atoms, 250 k-points): from 11 s (bands at 126 k-points) to 27 s (bands at 1,179 k-points) on 16 vCPUs (AMD EPYC), summing to 2.2 min.", "BoltzTraP2, band interpolation and Boltzmann transport, 4 runs (8 atoms, 5 bands): from 6 s (126 irreducible k-points) to 35 s (2,358 irreducible k-points) on 4 vCPUs (Intel Xeon), summing to 56 s.", "Together these used 39 vCPU-minutes."]}}